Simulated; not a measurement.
{"formula": "Fe3Pd4Au", "space_group": "Pmma", "property": "magnetic ground state among collinear orders", "method": {"name": "r²SCAN", "program": "dft", "known_error": "On metals of V to Ni other than oxides and halides in our tests, it told rightly whether a magnet has a net moment or is an antiferromagnet in 82 of 96, made strong magnets' net moments 14% too large on average, and gave moments to 13 of 22 that have no magnetic order. Its competing phases and elements may have used any of our builds. Put on one zero, their energies agreed within 0.13 meV per atom in nine of ten, but about one magnetic run in fifty ended in another state."}, "notes": ["The moments are spins alone, and a site's is that within a sphere whose radius is about 0.4 of its atom's shortest bond.", "A label such as Fe1 counts that element's sites, in the structure's order.", "The values with spin–orbit coupling rest on a further run, with no atom moved and the spins started along c. All the others leave it out.", "Moments that are too large can reverse the polarisation's sign, as they do in iron.", "r²SCAN puts the magnetic metals Cr, Fe and Co too low in energy beside many of their compounds, so one that has been made can seem unstable, most of all where that element is among its competing phases.", "In our tests r²SCAN made most magnetic metals' net moments too large, a few by over half. A weak moment can be several times too large, and even a large one may not be real."], "caution": "Some of these results are doubtful; see the notes after them.", "values": {"magnetic_order": "ferromagnetic", "kind_of_order_is_decided_in_this_method": true, "net_moment_μB_per_formula_unit": 11.02, "magnetisation_T": 1.11, "site_moments_μB": {"Fe1": 3.34, "Fe2": 3.35, "Fe3": 3.43, "Pd1": 0.3, "Pd2": 0.32, "Au": 0.07}, "spin_polarisation_at_fermi_level_percent": -53, "with_spin_orbit": {"sizes_of_spin_moments_μB": {"Fe": 3.38, "Pd": 0.32}, "net_spin_moment_μB_per_formula_unit": 11.08}, "without_it_on_the_same_k_points": {"sizes_of_spin_moments_μB": {"Fe": 3.38, "Pd": 0.32}, "net_spin_moment_μB_per_formula_unit": 11.09}, "list_of_orders": [{"order": "parallel spins", "energy_meV_per_magnetic_atom": 0}, {"order": "spins opposed in none of the Fe1–Fe2 pairs at 2.74 Å, none of the Fe2–Fe3 pairs at 2.77 Å, all of the Fe1–Fe2 pairs at 3.80 Å and all of the Fe3–Fe3 pairs at 4.67 Å", "energy_meV_per_magnetic_atom": 64}, {"order": "spins opposed in none of the Fe1–Fe2 pairs at 2.74 Å, half of the Fe2–Fe3 pairs at 2.77 Å, none of the Fe1–Fe2 pairs at 3.80 Å and none of the Fe3–Fe3 pairs at 4.67 Å", "energy_meV_per_magnetic_atom": 78}, {"order": "spins opposed in all of the Fe1–Fe2 pairs at 2.74 Å, none of the Fe2–Fe3 pairs at 2.77 Å, none of the Fe1–Fe2 pairs at 3.80 Å and all of the Fe3–Fe3 pairs at 4.67 Å", "energy_meV_per_magnetic_atom": 97}]}, "structure": {"cell": {"a": 8.913, "b": 5.554, "c": 4.657}, "sites": [["Fe", "2a", 0, 0, 0], ["Fe", "2e", 0.25, 0, 0.3429], ["Fe", "2f", 0.25, 0.5, 0.3497], ["Pd", "4h", 0, 0.2424, 0.5], ["Pd", "4k", 0.25, 0.2444, 0.8499], ["Au", "2b", 0, 0.5, 0]], "relaxed_in": "r²SCAN", "starting_structure": "a calculated one from the Alexandria database"}, "ground_state": {"method": "r²SCAN", "program": "dft", "energy_above_hull_meV_per_atom": 48}, "notes_on_the_results": {"notes": ["By their coarse meshes of k-points, the list's energies can be several meV off.", "The polarisation is averaged over about 0.1 eV, and is negative since it favours the minority spin.", "This is the lowest state found from 26 collinear starts. The list's distances and energies, per Fe, are from rougher runs with fewer k-points, on the structure relaxed from parallel spins. With the two compared states relaxed and with the full k-points, the best other state (spins opposed in none of the Fe1–Fe2 pairs at 2.74 Å, half of Fe2–Fe3 at 2.77 Å, none of Fe1–Fe2 at 3.80 Å and none of Fe3–Fe3 at 4.67 Å) lies 56 meV per Fe higher. The list leaves out further states, from +79 up.", "The best other state, which lay at +78 meV per Fe in the rougher runs, has relaxed into a structure that differs from the ground state's by shifts of up to 0.12 Å. A start with parallel spins that is relaxed from there reaches no clearly lower form."]}}